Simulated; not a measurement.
{"formula": "LiBa3IrO6", "space_group": "C2/c", "property": "electric field gradients and quadrupole couplings", "method": {"name": "r²SCAN", "program": "dft", "known_error": "These runs use the DFT code's usual PAW data, as the ground state did."}, "notes": ["The gradients are for atoms at rest. Vzz is the tensor's principal value of largest size. A coupling is the size of eQVzz/h, for the isotope's tabulated quadrupole moment Q (Stone, IAEA, INDC(NDS)-0833, 2021). A site's number counts its element's sites in the structure's order.", "Spin–orbit coupling is left out, which can move the gradients at and beside Ir. In our tests it moved some heavy elements' by next to nothing, and Bi's in Bi₂Se₃ by over half.", "The gradients are those of the magnetic state, whose order, uneven filling of the orbitals or slight distortion can give a site a gradient or an asymmetry that the structure's symmetry forbids. Where it makes a site's atoms differ, the largest is given. An NQR line leaves out the hyperfine field of that order, which would split it.", "The gradient at Ir depends on how its open d shell is filled, which spin–orbit coupling, left out here, can change. In our tests on four salts of Fe with nearly degenerate d orbitals, the splittings were mostly 1.6 to 3 times too large.", "The remaining notes are on the crystal's structure and ground state.", "The magnetic orders were compared without spin–orbit coupling, which is strong on Ir, and can change which is lowest.", "r²SCAN can choose the wrong magnetic order, or give one to a crystal that really has none."], "caution": "Some of these results are doubtful; see the notes after them.", "structure": {"cell": {"a": 9.511, "b": 10.145, "c": 7.099, "beta": 93.5}, "sites": [["Li", "4e", 0, 0.7359, 0.25], ["Ba", "4e", 0, 0.3941, 0.25], ["Ba", "8f", 0.1834, 0.0721, 0.3971], ["Ir", "4c", 0.25, 0.25, 0], ["O", "8f", 0.0788, 0.1591, 0.0552], ["O", "8f", 0.1312, 0.4051, 0.9096], ["O", "8f", 0.2205, 0.1845, 0.7305]], "relaxed_in": "r²SCAN", "starting_structure": "a calculated one from the Open Quantum Materials Database"}, "values": {"sites": {"Li": {"Vzz_1e21_V_per_m2": -0.136, "asymmetry": 0.84, "isotope": "7Li", "quadrupole_coupling_size_MHz": 0.132, "highest_NQR_line_MHz": 0.073}, "Ba1": {"Vzz_1e21_V_per_m2": 11.1, "asymmetry": 0.67, "isotope": "137Ba", "quadrupole_coupling_size_MHz": 63.5, "highest_NQR_line_MHz": 34.1}, "Ba2": {"Vzz_1e21_V_per_m2": 11.8, "asymmetry": 0.78, "isotope": "137Ba", "quadrupole_coupling_size_MHz": 67.4, "highest_NQR_line_MHz": 37.0}, "Ir": {"Vzz_1e21_V_per_m2": 19.7, "asymmetry": 0.19, "Vzz_axis": "towards a neighbouring O", "isotope": "191Ir", "quadrupole_coupling_size_MHz": 389, "highest_NQR_line_MHz": 196}, "O1": {"Vzz_1e21_V_per_m2": 5.89, "asymmetry": 0.14, "isotope": "17O", "quadrupole_coupling_size_MHz": 3.65, "highest_NQR_line_MHz": 1.09}, "O2": {"Vzz_1e21_V_per_m2": 8.69, "asymmetry": 0.41, "isotope": "17O", "quadrupole_coupling_size_MHz": 5.38, "highest_NQR_line_MHz": 1.57}, "O3": {"Vzz_1e21_V_per_m2": 8.78, "asymmetry": 0.41, "isotope": "17O", "quadrupole_coupling_size_MHz": 5.44, "highest_NQR_line_MHz": 1.58}}}, "ground_state": {"method": "r²SCAN", "program": "dft", "energy_above_hull_meV_per_atom": 0, "magnetic_order": "antiferromagnetic", "kind_of_order_is_decided_in_this_method": false}, "notes_on_the_results": {"notes": ["By Löwdin's projections in the DFT code, Ir's d orbitals hold 6.80 electrons, and dxy + dx²−y² − (dxz + dyz)/2 − dz² is +0.49, with z along the axis of Vzz. These counts move charge from anions to cations, so they compare only between sites with like neighbours, and to about 0.03 electron. A positive imbalance makes Vzz more positive, but uneven p orbitals, which aren't counted, often outweigh it.", "The gradient at Ir is less sure than the known error says.", "Where the asymmetry is near 1, Vzz's sign and axis say little.", "The remaining notes are on the crystal's structure and ground state.", "The crystal's relaxation began in space group R-3c with 22 atoms in the primitive cell, and didn't keep that symmetry.", "Against the structure on which the magnetic orders were first compared, the lowest one's relaxation strains the crystal by up to 1.7% and shifts atoms by up to 0.14 Å.", "Without a U, the gap in r²SCAN of a compound with moments on an open d shell can be several times too narrow.", "By the formula's charges, its Ir has four 5d electrons, and in an octahedron spin–orbit coupling usually leaves such an ion with no moment (J = 0). So the real crystal may well have no moments on Ir, and no order of them. In our tests K₂OsBr₆ and Ba₂YIrO₆ kept their moments even with the coupling, though both are really non-magnetic (Warzanowski et al., doi:10.1103/PhysRevB.108.125120, 2023; and Hammerath et al., arXiv:1707.06027, 2017).", "We don't give the band gap with spin–orbit coupling, which is in doubt."]}, "run_times": {"this_property": ["r²SCAN single point with electric field gradients (44 atoms, 64 k-points, spin-polarised): 42 s on 16 vCPUs (Intel Xeon).", "r²SCAN single point (44 atoms, 64 k-points, spin-polarised): 3.3 min on 16 vCPUs (Intel Xeon).", "Together these used 63 vCPU-minutes."]}}